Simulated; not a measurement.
{"formula": "Y2MnCrO6", "space_group": "P2_1/c", "property": "surface energy and band edges", "of": {"face": "(0 1 0)", "termination": "2 O, with Y at 0.66 Å beneath it as cut", "pattern": "2 of 2 that end so"}, "method": {"name": "r²SCAN+U (U = 1.7 eV on Mn and 1 eV on Cr) on a slab, with HSE06 for the band edges that are marked so", "program": "dft", "known_error": "Magnets with a gap are untested, and on ten faces of other crystals ionisation energies were on average 0.8 eV too low in r²SCAN and 0.4 eV off in HSE06, and up to 1.7 and 1.1 too low. No slab in those tests had a U."}, "notes": ["The slab was started in the crystal's magnetic order, and no other was tried at the face.", "The moments are sizes, for each element's outermost atoms, however deep those lie. Each is within a sphere whose radius is about 0.4 of its atom's shortest bond, so a change in that bond at the face changes the value by that alone.", "The cut breaks 15.3 Y–O (2.31 to 2.50 Å), 5.1 Cr–O (2.02 Å) and 5.1 Mn–O (2.11 Å) bonds per nm², for the two new faces together.", "In the slab's middle, the orbitals that have a U started from the crystal's own filling. Near its faces they went on from a thinner slab's, which had started from that too. The free atoms were slightly shaken. The outer ions' other fillings weren't searched, and one may lie lower.", "The slab is bare and stoichiometric. A learned potential (PET-OMat) chose its cut and starting positions, from which r²SCAN+U relaxed it, with its middle held. A reconstruction may have been missed.", "The remaining notes are on the crystal's structure and ground state.", "In our tests on oxides, the gap in r²SCAN with a U missed measured ones by 0.5 eV on average, and was about as often too wide as too narrow.", "r²SCAN+U can choose the wrong magnetic order, or give one to a crystal that really has none."], "caution": "Some of these results are doubtful; see the notes after them.", "structure": {"cell": {"a": 5.291, "b": 5.679, "c": 9.047, "beta": 125.21}, "sites": [["Y", "4e", 0.2696, 0.0741, 0.7506], ["Mn", "2a", 0, 0, 0], ["Cr", "2d", 0.5, 0, 0.5], ["O", "4e", 0.1359, 0.0373, 0.2445], ["O", "4e", 0.2534, 0.6838, 0.0568], ["O", "4e", 0.3649, 0.1953, 0.0524]], "relaxed_in": "r²SCAN+U (U = 1.7 eV on Mn and 1 eV on Cr)", "starting_structure": "a calculated one from the Materials Project", "slab": {"atoms": 120, "thickness_A": 17.0, "surface_cell": {"a": 9.05, "b": 9.13, "gamma": 108.8}}}, "values": {"surface_energy_J_per_m2": 1.42, "ionisation_energy_eV": 5.19, "electron_affinity_eV": 4.06, "ionisation_energy_hse06_eV": 5.96, "electron_affinity_hse06_eV": 3.44, "gap_at_face_eV": 1.12, "tensile_surface_stress_averaged_over_directions_N_per_m": -0.1, "outer_atoms_move_out_from_slab_middle_A": {"O": -0.22}, "moment_within_spheres_of_topmost_atoms_μB": {"Cr": 2.32, "Mn": 3.16}, "their_moment_within_spheres_in_the_crystal_μB": {"Cr": 2.36, "Mn": 3.29}}, "ground_state": {"method": "r²SCAN+U", "program": "dft", "energy_above_hull_meV_per_atom": 26, "magnetic_order": "antiferromagnetic"}, "notes_on_the_results": {"notes": ["In HSE06 the crystal and the slab may have their open shells in different states, so its band edges are less sure.", "Another cut of this face gives 1.4 J/m².", "The remaining notes are on the crystal's structure and ground state.", "Another structure of this formula, one from the Materials Project in space group P2_1/c too but with its atoms arranged differently, lies 17 meV per atom below the crystal."]}, "run_times": {"this_property": ["The learned potential PET-OMat, first guess at the structure, which DFT may not use (40 atoms): 13 s on 4 vCPUs (AMD EPYC).", "The learned potential PET-OMat, screening and relaxations of candidate slabs, 5 runs: from 89 s (at most 96 atoms, 1 face) to 11 min (at most 200 atoms, 9 faces) on 16 vCPUs, summing to 18 min.", "r²SCAN+U relaxation in a fixed cell, 10 runs (spin-polarised): from 77 s (40 atoms, 27 k-points, 5 steps) to 8.8 min (160 atoms, 3 k-points, cell with vacuum, 7 steps) on 16 vCPUs (AMD EPYC), summing to 39 min.", "r²SCAN+U relaxation in a fixed cell (240 atoms, 3 k-points, spin-polarised, cell with vacuum, 6 steps): 8.9 min on 32 vCPUs (AMD EPYC).", "r²SCAN+U single point, 19 runs (spin-polarised): from 45 s (40 atoms, 45 k-points) to 8.1 min (240 atoms, 3 k-points, cell with vacuum) on 16 vCPUs (AMD EPYC), summing to 61 min.", "r²SCAN+U single point, 2 runs (120 atoms, 49 k-points, spin-polarised, cell with vacuum): 18 to 48 min each on 32 vCPUs (AMD EPYC).", "r²SCAN+U single point with band energies, 5 runs (spin-polarised): from 17 s (40 atoms, 16 k-points, bands at 1 k-point) to 22 min (240 atoms, 3 k-points, bands at 11 k-points, cell with vacuum) on 16 vCPUs (AMD EPYC), summing to 46 min.", "HSE06 single point with band energies (40 atoms, 16 k-points, bands at 2 k-points, spin-polarised): 3.0 min on 16 vCPUs (AMD EPYC).", "HSE06 single point, 4 runs (spin-polarised, cell with vacuum): from 74 min (80 atoms, 4 k-points) to 6.8 h (160 atoms, 2 k-points) on 32 vCPUs, summing to 11 h.", "Together these used 430 vCPU-hours.", "These runs were for 6 cuts of its faces together."]}}